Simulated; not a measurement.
{"formula": "PrCuGe2", "space_group": "Cmcm", "property": "plasma frequency and Fermi velocity", "method": {"name": "r²SCAN", "program": "Our DFT code and BoltzTraP2 26.3.1", "known_error": "In our tests on 28 metals, its plasma frequencies missed the measured ones by 13% in the median and were mostly too high, most of all in the magnets Fe and FeSn, at 1.7 and 2.6 times the measured."}, "notes": ["BoltzTraP2 interpolated the bands from 11616 irreducible k-points. The sums over the Fermi surface are at 300 K, without spin–orbit coupling. The plasma frequency is Drude's, unscreened. All electrons are taken to have one mean free path λ, which isn't calculated. Correlations that make electrons heavier are left out.", "The remaining notes are on the crystal's structure and ground state.", "Pr is calculated as trivalent, with its 4f electrons held in the core, so their moment and levels are left out. Its PAW file is pslibrary's, regenerated with an added f projector that was set by agreement with VASP."], "structure": {"cell": {"a": 4.304, "b": 17.265, "c": 4.211}, "sites": [["Pr", "4c", 0, 0.1046, 0.25], ["Cu", "4c", 0, 0.3233, 0.25], ["Ge", "4c", 0, 0.4608, 0.25], ["Ge", "4c", 0, 0.751, 0.25]], "relaxed_in": "r²SCAN", "starting_structure": "a calculated one from the Materials Project"}, "values": {"plasma_frequency_eV": 3.58, "rms_fermi_velocity_1e5_m_per_s": 6.61, "resistivity_times_mean_free_path_1e-16_ohm_m2": 27.8, "lowest_plasma_frequency_eV": 2.75, "highest_plasma_frequency_eV": 4.05, "resistivity_times_mean_free_path_along_best_axis_1e-16_ohm_m2": 22.4, "resistivity_times_mean_free_path_along_worst_axis_1e-16_ohm_m2": 39.3}, "ground_state": {"method": "r²SCAN", "program": "our DFT code", "energy_above_hull_meV_per_atom": 0, "magnetic_order_without_4f_moments": "none"}, "notes_on_the_results": {"notes": ["The plasma frequency is 4.05 eV along c, 3.81 along a and 2.75 along b, with a root mean square of 3.58.", "The resistivity times λ is 22.4 × 10⁻¹⁶ Ω m² along c, 26.4 along a and 39.3 along b, with a harmonic mean of 27.8."]}, "run_times": {"this_property": ["Our DFT code, r²SCAN single point with band energies (8 atoms, 270 k-points, bands at 88 k-points): 18 s on 4 vCPUs (AMD EPYC).", "Our DFT code, r²SCAN single point with band energies, 18 runs (8 atoms, 270 k-points): from 8 s (bands at 220 k-points) to 36 s (bands at 1,659 k-points) on 16 vCPUs (AMD EPYC), summing to 6.1 min.", "BoltzTraP2, band interpolation and Boltzmann transport, 4 runs (8 atoms, 5 bands): from 4 s (88 irreducible k-points) to 18 s (1,539 irreducible k-points) on 4 vCPUs (AMD EPYC), summing to 36 s.", "BoltzTraP2, band interpolation and Boltzmann transport, 2 runs (8 atoms, 5 bands): 71 s (4,232 irreducible k-points) and 8.2 min (11,616 irreducible k-points) on 32 vCPUs (AMD EPYC).", "Together these used 6.7 vCPU-hours."]}}